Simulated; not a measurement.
{"formula": "ScAl", "space_group": "Pm-3m", "property": "surface energy and work function", "of": {"face": "(1 1 0)", "terminations": ["ScAl, with ScAl at 2.38 Å beneath it as cut", "ScAl, with ScAl at 2.38 Å beneath it as cut"]}, "method": {"name": "r²SCAN on a slab", "program": "dft"}, "notes": ["The cut breaks 24.9 Sc–Al (2.92 Å) and 12.5 Sc–Sc (3.37 Å) bonds per nm², for the two new faces together.", "The slab's two sides end in the same planes, but their atoms may lie differently, so its energy and stress are their means, and any pair of numbers has one for each.", "The slab is bare and stoichiometric. A learned potential (PET-OMat) chose its cut and starting positions, from which r²SCAN relaxed it.", "The remaining notes are on the crystal's structure and ground state.", "A real form can lie above another if it is made at high pressure or temperature. DFT can also misrank two forms, as r²SCAN puts rutile above anatase, and hcp Co above bcc."], "caution": "Some of these results are doubtful; see the notes after them.", "values": {"mean_surface_energy_J_per_m2": null, "work_function_eV": null}, "structure": {"cell": {"a": 3.37}, "sites": [["Sc", "1a", 0, 0, 0], ["Al", "1b", 0.5, 0.5, 0.5]], "relaxed_in": "r²SCAN", "starting_structure": "a calculated one from the Materials Project", "slab": {"atoms": 28, "thickness_A": 16.7, "surface_cell": {"a": 5.84, "b": 5.84, "gamma": 70.5}}}, "ground_state": {"method": "r²SCAN", "program": "dft", "energy_above_hull_meV_per_atom": 6, "magnetic_order": "none"}, "notes_on_the_results": {"notes": ["More than 3.5 Å below the face, neighbouring atoms move 0.5 Å against each other as the slab relaxes, so it may no longer be a piece of this crystal. So its figures are unreliable, and none is given as a value.", "The remaining notes are on the crystal's structure and ground state.", "The crystal lies 6 meV per atom above another structure of this formula, one from OQMD in space group Pbam."], "on_the_method": {"known_error": "None applies, since it gives no value."}}, "run_times": {"this_property": ["The learned potential PET-OMat, first guess at the structure, which DFT may not use (2 atoms): 10 s on 4 vCPUs (AMD EPYC).", "The learned potential PET-OMat, screening and relaxations of candidate slabs, 3 runs (at most 112 atoms): from 18 s (1 face) to 63 s (7 faces) on 16 vCPUs (Intel Xeon), summing to 1.8 min.", "r²SCAN relaxation in a fixed cell, 2 runs (cell with vacuum): 23 s (10 atoms, 121 k-points, 4 steps) and 3.8 min (28 atoms, 49 k-points, 8 steps) on 4 vCPUs.", "r²SCAN single point, 4 runs: from 6 s (2 atoms, 5,780 k-points) to 2.7 min (28 atoms, 100 k-points, cell with vacuum) on 4 vCPUs, summing to 3.5 min.", "r²SCAN relaxation in a fixed cell, 2 runs (cell with vacuum, 5 steps): 10 s (16 atoms, 64 k-points) and 29 s (32 atoms, 40 k-points) on 16 vCPUs (AMD EPYC).", "r²SCAN single point, 2 runs (cell with vacuum): 15 s (16 atoms, 144 k-points) and 74 s (32 atoms, 84 k-points) on 16 vCPUs (Intel Xeon).", "r²SCAN single point, 2 runs: 24 s (2 atoms, 4,896 k-points) and 52 s (4 atoms, 2,856 k-points) on 4 vCPUs (Intel Xeon).", "Together these used 99 vCPU-minutes.", "These runs were for 4 cuts of its faces together."]}}